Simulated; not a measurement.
{"formula": "AgZnPO4", "space_group": "P2_1/c", "property": "shifts of the vibrations at Γ with pressure", "method": {"name": "harmonic modes at Γ, from force constants by perturbation theory in r²SCAN, in cells with 2% less and more volume, with the shape and atoms relaxed", "program": "The DFT code, with our own scripts for the modes and their slopes", "known_error": "In our tests on 14 insulators without moments, half of 62 measured slopes, all under 10 cm⁻¹ per GPa, were met within 0.4, and nine in ten within 1.1."}, "notes": ["A Grüneisen parameter is −d ln ν/d ln V, and a slope is that times the frequency over the bulk modulus, both at zero pressure and 0 K.", "Under 50 cm⁻¹ neither a Grüneisen parameter nor a slope counts as a value, since a small error in the forces can change them much.", "In our tests, two codes' Grüneisen parameters differed by up to 0.15 for lines above 170 cm⁻¹, and mostly by up to 0.4 for those from 90 to 150, and none under 90 was compared. For a line near 90 cm⁻¹ that pressure softens fast, they were −5.9 and −4.4.", "Polar modes are taken at their transverse frequencies.", "The cell's angles change too, so the axes' changes needn't add up to the volume's.", "The remaining notes are on the crystal's structure and ground state.", "r²SCAN puts Cu's and Ag's filled d levels too high, so such a compound's gap is typically 0.8 to 1.5 eV too narrow, and can close."], "values": {"highest_mode_slope_cm-1_per_GPa": 4.7, "highest_mode_gruneisen_parameter": 0.29, "least_gruneisen_parameter_of_modes_from_50_cm-1": -1.2, "modes": [{"frequency_cm-1": 37, "symmetry": "Ag", "allowed_in": "Raman", "gruneisen_parameter": null, "slope_cm-1_per_GPa": null, "kinetic_energy_and_motion": "Ag 74%"}, {"frequency_cm-1": 55, "symmetry": "Bg", "allowed_in": "Raman", "gruneisen_parameter": 0.1, "slope_cm-1_per_GPa": 0.1, "kinetic_energy_and_motion": "Ag 89%"}, {"frequency_cm-1": 57, "symmetry": "Au", "allowed_in": "infrared", "gruneisen_parameter": 0.3, "slope_cm-1_per_GPa": 0.2, "kinetic_energy_and_motion": "Ag 82%"}, {"frequency_cm-1": 59, "symmetry": "Bu", "allowed_in": "infrared", "gruneisen_parameter": 1.0, "slope_cm-1_per_GPa": 0.8, "kinetic_energy_and_motion": "Ag 94%"}, {"frequency_cm-1": 60, "symmetry": "Au", "allowed_in": "infrared", "gruneisen_parameter": -0.8, "slope_cm-1_per_GPa": -0.7, "kinetic_energy_and_motion": "Ag 57%, Zn 18%, O 17%"}, {"frequency_cm-1": 68, "symmetry": "Bg", "allowed_in": "Raman", "gruneisen_parameter": 1.0, "slope_cm-1_per_GPa": 1.0, "kinetic_energy_and_motion": "Ag 75%"}, {"frequency_cm-1": 68, "symmetry": "Au", "allowed_in": "infrared", "gruneisen_parameter": 0.4, "slope_cm-1_per_GPa": 0.4, "kinetic_energy_and_motion": "Ag 46%, Zn 27%, O 19%"}, {"frequency_cm-1": 70, "symmetry": "Ag", "allowed_in": "Raman", "gruneisen_parameter": 3.5, "slope_cm-1_per_GPa": 3.6, "kinetic_energy_and_motion": "Ag 61%, O 26%"}, {"frequency_cm-1": 74, "symmetry": "Bg", "allowed_in": "Raman", "gruneisen_parameter": 0.3, "slope_cm-1_per_GPa": 0.3, "kinetic_energy_and_motion": "O 52%, Ag 36%"}, {"frequency_cm-1": 74, "symmetry": "Ag", "allowed_in": "Raman", "gruneisen_parameter": 1.1, "slope_cm-1_per_GPa": 1.3, "kinetic_energy_and_motion": "Ag 59%, Zn 24%, O 17%"}, {"frequency_cm-1": 81, "symmetry": "Au", "allowed_in": "infrared", "gruneisen_parameter": -0.1, "slope_cm-1_per_GPa": -0.1, "kinetic_energy_and_motion": "O 31%, Ag 30%, Zn 30%"}, {"frequency_cm-1": 81, "symmetry": "Bu", "allowed_in": "infrared", "gruneisen_parameter": 0.7, "slope_cm-1_per_GPa": 0.8, "kinetic_energy_and_motion": "Ag 56%, O 20%, Zn 17%"}, {"frequency_cm-1": 88, "symmetry": "Ag", "allowed_in": "Raman", "gruneisen_parameter": -0.3, "slope_cm-1_per_GPa": -0.4, "kinetic_energy_and_motion": "O 41%, Zn 29%, Ag 18%"}, {"frequency_cm-1": 93, "symmetry": "Ag", "allowed_in": "Raman", "gruneisen_parameter": -1.0, "slope_cm-1_per_GPa": -1.3, "kinetic_energy_and_motion": "O 62%, Zn 20%"}, {"frequency_cm-1": 100, "symmetry": "Bg", "allowed_in": "Raman", "gruneisen_parameter": -0.9, "slope_cm-1_per_GPa": -1.4, "kinetic_energy_and_motion": "O 52%, Zn 33%"}, {"frequency_cm-1": 103, "symmetry": "Au", "allowed_in": "infrared", "gruneisen_parameter": -0.5, "slope_cm-1_per_GPa": -0.8, "kinetic_energy_and_motion": "O 82%; turns PO₄ groups"}, {"frequency_cm-1": 107, "symmetry": "Ag", "allowed_in": "Raman", "gruneisen_parameter": 2.0, "slope_cm-1_per_GPa": 3.2, "kinetic_energy_and_motion": "Ag 46%, Zn 28%, O 23%"}, {"frequency_cm-1": 109, "symmetry": "Bg", "allowed_in": "Raman", "gruneisen_parameter": 2.6, "slope_cm-1_per_GPa": 4.2, "kinetic_energy_and_motion": "Ag 59%, O 19%, Zn 18%"}, {"frequency_cm-1": 118, "symmetry": "Bu", "allowed_in": "infrared", "gruneisen_parameter": 0.9, "slope_cm-1_per_GPa": 1.5, "kinetic_energy_and_motion": "O 56%, Ag 32%"}, {"frequency_cm-1": 129, "symmetry": "Bg", "allowed_in": "Raman", "gruneisen_parameter": -1.2, "slope_cm-1_per_GPa": -2.4, "kinetic_energy_and_motion": "O 60%, Zn 23%"}, {"frequency_cm-1": 130, "symmetry": "Bu", "allowed_in": "infrared", "gruneisen_parameter": -0.8, "slope_cm-1_per_GPa": -1.6, "kinetic_energy_and_motion": "O 67%, Zn 29%; turns PO₄ groups"}, {"frequency_cm-1": 138, "symmetry": "Ag", "allowed_in": "Raman", "gruneisen_parameter": -0.4, "slope_cm-1_per_GPa": -0.7, "kinetic_energy_and_motion": "O 63%, P 17%, Zn 17%"}, {"frequency_cm-1": 146, "symmetry": "Bu", "allowed_in": "infrared", "gruneisen_parameter": 0.4, "slope_cm-1_per_GPa": 0.9, "kinetic_energy_and_motion": "O 43%, Zn 33%"}, {"frequency_cm-1": 152, "symmetry": "Bg", "allowed_in": "Raman", "gruneisen_parameter": 1.0, "slope_cm-1_per_GPa": 2.3, "kinetic_energy_and_motion": "Zn 45%, O 38%"}, {"frequency_cm-1": 153, "symmetry": "Au", "allowed_in": "infrared", "gruneisen_parameter": -0.1, "slope_cm-1_per_GPa": -0.3, "kinetic_energy_and_motion": "O 76%, Zn 22%; turns PO₄ groups"}, {"frequency_cm-1": 163, "symmetry": "Ag", "allowed_in": "Raman", "gruneisen_parameter": 1.3, "slope_cm-1_per_GPa": 3.1, "kinetic_energy_and_motion": "Zn 53%, O 36%"}, {"frequency_cm-1": 178, "symmetry": "Au", "allowed_in": "infrared", "gruneisen_parameter": 0.62, "slope_cm-1_per_GPa": 1.6, "kinetic_energy_and_motion": "O 51%, Zn 29%"}, {"frequency_cm-1": 179, "symmetry": "Bg", "allowed_in": "Raman", "gruneisen_parameter": 1.8, "slope_cm-1_per_GPa": 4.8, "kinetic_energy_and_motion": "Zn 54%, O 29%"}, {"frequency_cm-1": 180, "symmetry": "Ag", "allowed_in": "Raman", "gruneisen_parameter": 2.31, "slope_cm-1_per_GPa": 6.2, "kinetic_energy_and_motion": "O 43%, Zn 27%, Ag 24%"}, {"frequency_cm-1": 191, "symmetry": "Bu", "allowed_in": "infrared", "gruneisen_parameter": 1.13, "slope_cm-1_per_GPa": 3.2, "kinetic_energy_and_motion": "Zn 54%, O 38%"}, {"frequency_cm-1": 197, "symmetry": "Au", "allowed_in": "infrared", "gruneisen_parameter": 1.53, "slope_cm-1_per_GPa": 4.5, "kinetic_energy_and_motion": "Zn 63%, Ag 22%"}, {"frequency_cm-1": 206, "symmetry": "Bu", "allowed_in": "infrared", "gruneisen_parameter": 0.45, "slope_cm-1_per_GPa": 1.4, "kinetic_energy_and_motion": "Zn 45%, O 35%"}, {"frequency_cm-1": 213, "symmetry": "Bg", "allowed_in": "Raman", "gruneisen_parameter": 0.68, "slope_cm-1_per_GPa": 2.2, "kinetic_energy_and_motion": "Zn 50%, O 37%"}, {"frequency_cm-1": 259, "symmetry": "Bu", "allowed_in": "infrared", "gruneisen_parameter": 1.01, "slope_cm-1_per_GPa": 3.9, "kinetic_energy_and_motion": "O 46%, Zn 32%, P 19%"}, {"frequency_cm-1": 260, "symmetry": "Ag", "allowed_in": "Raman", "gruneisen_parameter": 0.97, "slope_cm-1_per_GPa": 3.7, "kinetic_energy_and_motion": "O 44%, Zn 36%, P 19%"}, {"frequency_cm-1": 260, "symmetry": "Au", "allowed_in": "infrared", "gruneisen_parameter": 0.99, "slope_cm-1_per_GPa": 3.8, "kinetic_energy_and_motion": "O 47%, Zn 34%, P 16%"}, {"frequency_cm-1": 275, "symmetry": "Bg", "allowed_in": "Raman", "gruneisen_parameter": 1.15, "slope_cm-1_per_GPa": 4.7, "kinetic_energy_and_motion": "O 49%, Zn 26%, P 23%"}, {"frequency_cm-1": 334, "symmetry": "Bg", "allowed_in": "Raman", "gruneisen_parameter": 1.4, "slope_cm-1_per_GPa": 7.0, "kinetic_energy_and_motion": "O 72%, P 23%"}, {"frequency_cm-1": 337, "symmetry": "Ag", "allowed_in": "Raman", "gruneisen_parameter": 1.34, "slope_cm-1_per_GPa": 6.7, "kinetic_energy_and_motion": "O 63%, Zn 19%, P 18%"}, {"frequency_cm-1": 340, "symmetry": "Au", "allowed_in": "infrared", "gruneisen_parameter": 1.59, "slope_cm-1_per_GPa": 8.1, "kinetic_energy_and_motion": "O 63%, Zn 21%, P 16%"}, {"frequency_cm-1": 342, "symmetry": "Bu", "allowed_in": "infrared", "gruneisen_parameter": 1.72, "slope_cm-1_per_GPa": 8.8, "kinetic_energy_and_motion": "O 60%, Zn 25%"}, {"frequency_cm-1": 356, "symmetry": "Bu", "allowed_in": "infrared", "gruneisen_parameter": -0.16, "slope_cm-1_per_GPa": -0.9, "kinetic_energy_and_motion": "O 99%; bends PO₄ groups"}, {"frequency_cm-1": 358, "symmetry": "Ag", "allowed_in": "Raman", "gruneisen_parameter": -0.25, "slope_cm-1_per_GPa": -1.4, "kinetic_energy_and_motion": "O 98%; bends PO₄ groups"}, {"frequency_cm-1": 360, "symmetry": "Bg", "allowed_in": "Raman", "gruneisen_parameter": -0.2, "slope_cm-1_per_GPa": -1.1, "kinetic_energy_and_motion": "O 97%; bends PO₄ groups"}, {"frequency_cm-1": 364, "symmetry": "Au", "allowed_in": "infrared", "gruneisen_parameter": -0.06, "slope_cm-1_per_GPa": -0.3, "kinetic_energy_and_motion": "O 96%; bends PO₄ groups"}, {"frequency_cm-1": 389, "symmetry": "Au", "allowed_in": "infrared", "gruneisen_parameter": 1.34, "slope_cm-1_per_GPa": 7.8, "kinetic_energy_and_motion": "O 80%, Zn 16%; turns PO₄ groups"}, {"frequency_cm-1": 391, "symmetry": "Ag", "allowed_in": "Raman", "gruneisen_parameter": 1.54, "slope_cm-1_per_GPa": 8.9, "kinetic_energy_and_motion": "O 78%, Zn 17%; turns PO₄ groups"}, {"frequency_cm-1": 398, "symmetry": "Bg", "allowed_in": "Raman", "gruneisen_parameter": 1.48, "slope_cm-1_per_GPa": 8.8, "kinetic_energy_and_motion": "O 70%, Zn 18%; stretches Zn–O"}, {"frequency_cm-1": 405, "symmetry": "Bu", "allowed_in": "infrared", "gruneisen_parameter": 1.29, "slope_cm-1_per_GPa": 7.8, "kinetic_energy_and_motion": "O 90%; turns PO₄ groups"}, {"frequency_cm-1": 502, "symmetry": "Bu", "allowed_in": "infrared", "gruneisen_parameter": 0.56, "slope_cm-1_per_GPa": 4.2, "kinetic_energy_and_motion": "O 83%, P 15%; bends PO₄ groups"}, {"frequency_cm-1": 505, "symmetry": "Au", "allowed_in": "infrared", "gruneisen_parameter": 0.38, "slope_cm-1_per_GPa": 2.9, "kinetic_energy_and_motion": "O 77%, P 21%; bends PO₄ groups"}, {"frequency_cm-1": 508, "symmetry": "Bg", "allowed_in": "Raman", "gruneisen_parameter": 0.55, "slope_cm-1_per_GPa": 4.2, "kinetic_energy_and_motion": "O 87%; bends PO₄ groups"}, {"frequency_cm-1": 510, "symmetry": "Ag", "allowed_in": "Raman", "gruneisen_parameter": 0.4, "slope_cm-1_per_GPa": 3.1, "kinetic_energy_and_motion": "O 80%, P 19%; bends PO₄ groups"}, {"frequency_cm-1": 528, "symmetry": "Bu", "allowed_in": "infrared", "gruneisen_parameter": 0.46, "slope_cm-1_per_GPa": 3.6, "kinetic_energy_and_motion": "O 82%, P 16%; bends PO₄ groups"}, {"frequency_cm-1": 531, "symmetry": "Au", "allowed_in": "infrared", "gruneisen_parameter": 0.57, "slope_cm-1_per_GPa": 4.5, "kinetic_energy_and_motion": "O 84%; bends PO₄ groups"}, {"frequency_cm-1": 536, "symmetry": "Bg", "allowed_in": "Raman", "gruneisen_parameter": 0.37, "slope_cm-1_per_GPa": 3.0, "kinetic_energy_and_motion": "O 81%, P 17%; bends PO₄ groups"}, {"frequency_cm-1": 536, "symmetry": "Ag", "allowed_in": "Raman", "gruneisen_parameter": 0.5, "slope_cm-1_per_GPa": 4.0, "kinetic_energy_and_motion": "O 83%; bends PO₄ groups"}, {"frequency_cm-1": 576, "symmetry": "Au", "allowed_in": "infrared", "gruneisen_parameter": 0.41, "slope_cm-1_per_GPa": 3.5, "kinetic_energy_and_motion": "O 75%, P 23%; bends PO₄ groups"}, {"frequency_cm-1": 577, "symmetry": "Bu", "allowed_in": "infrared", "gruneisen_parameter": 0.43, "slope_cm-1_per_GPa": 3.7, "kinetic_energy_and_motion": "O 74%, P 23%; bends PO₄ groups"}, {"frequency_cm-1": 580, "symmetry": "Ag", "allowed_in": "Raman", "gruneisen_parameter": 0.36, "slope_cm-1_per_GPa": 3.1, "kinetic_energy_and_motion": "O 74%, P 24%; bends PO₄ groups"}, {"frequency_cm-1": 583, "symmetry": "Bg", "allowed_in": "Raman", "gruneisen_parameter": 0.36, "slope_cm-1_per_GPa": 3.1, "kinetic_energy_and_motion": "O 77%, P 20%; bends PO₄ groups"}, {"frequency_cm-1": 625, "symmetry": "Au", "allowed_in": "infrared", "gruneisen_parameter": 0.52, "slope_cm-1_per_GPa": 4.8, "kinetic_energy_and_motion": "O 77%, P 22%; bends PO₄ groups"}, {"frequency_cm-1": 625, "symmetry": "Bu", "allowed_in": "infrared", "gruneisen_parameter": 0.47, "slope_cm-1_per_GPa": 4.4, "kinetic_energy_and_motion": "O 76%, P 22%; bends PO₄ groups"}, {"frequency_cm-1": 638, "symmetry": "Ag", "allowed_in": "Raman", "gruneisen_parameter": 0.59, "slope_cm-1_per_GPa": 5.6, "kinetic_energy_and_motion": "O 79%, P 19%; bends PO₄ groups"}, {"frequency_cm-1": 653, "symmetry": "Bg", "allowed_in": "Raman", "gruneisen_parameter": 0.58, "slope_cm-1_per_GPa": 5.7, "kinetic_energy_and_motion": "O 82%, P 15%; bends PO₄ groups"}, {"frequency_cm-1": 958, "symmetry": "Au", "allowed_in": "infrared", "gruneisen_parameter": 0.33, "slope_cm-1_per_GPa": 4.8, "kinetic_energy_and_motion": "O 99%; stretches P–O symmetrically"}, {"frequency_cm-1": 959, "symmetry": "Bg", "allowed_in": "Raman", "gruneisen_parameter": 0.32, "slope_cm-1_per_GPa": 4.6, "kinetic_energy_and_motion": "O 99%; stretches P–O symmetrically"}, {"frequency_cm-1": 960, "symmetry": "Bu", "allowed_in": "infrared", "gruneisen_parameter": 0.31, "slope_cm-1_per_GPa": 4.4, "kinetic_energy_and_motion": "O 99%; stretches P–O symmetrically"}, {"frequency_cm-1": 962, "symmetry": "Ag", "allowed_in": "Raman", "gruneisen_parameter": 0.34, "slope_cm-1_per_GPa": 4.8, "kinetic_energy_and_motion": "O 95%; stretches P–O"}, {"frequency_cm-1": 988, "symmetry": "Ag", "allowed_in": "Raman", "gruneisen_parameter": 0.35, "slope_cm-1_per_GPa": 5.1, "kinetic_energy_and_motion": "O 63%, P 37%; stretches P–O antisymmetrically"}, {"frequency_cm-1": 994, "symmetry": "Au", "allowed_in": "infrared", "gruneisen_parameter": 0.35, "slope_cm-1_per_GPa": 5.2, "kinetic_energy_and_motion": "O 61%, P 39%; stretches P–O antisymmetrically"}, {"frequency_cm-1": 1001, "symmetry": "Bu", "allowed_in": "infrared", "gruneisen_parameter": 0.4, "slope_cm-1_per_GPa": 6.0, "kinetic_energy_and_motion": "O 60%, P 40%; stretches P–O antisymmetrically"}, {"frequency_cm-1": 1011, "symmetry": "Ag", "allowed_in": "Raman", "gruneisen_parameter": 0.41, "slope_cm-1_per_GPa": 6.2, "kinetic_energy_and_motion": "O 60%, P 40%; stretches P–O antisymmetrically"}, {"frequency_cm-1": 1012, "symmetry": "Bg", "allowed_in": "Raman", "gruneisen_parameter": 0.43, "slope_cm-1_per_GPa": 6.4, "kinetic_energy_and_motion": "O 59%, P 41%; stretches P–O antisymmetrically"}, {"frequency_cm-1": 1024, "symmetry": "Bg", "allowed_in": "Raman", "gruneisen_parameter": 0.25, "slope_cm-1_per_GPa": 3.9, "kinetic_energy_and_motion": "O 61%, P 39%; stretches P–O antisymmetrically"}, {"frequency_cm-1": 1029, "symmetry": "Au", "allowed_in": "infrared", "gruneisen_parameter": 0.32, "slope_cm-1_per_GPa": 5.0, "kinetic_energy_and_motion": "O 59%, P 41%; stretches P–O antisymmetrically"}, {"frequency_cm-1": 1029, "symmetry": "Bu", "allowed_in": "infrared", "gruneisen_parameter": 0.3, "slope_cm-1_per_GPa": 4.7, "kinetic_energy_and_motion": "O 59%, P 41%; stretches P–O antisymmetrically"}, {"frequency_cm-1": 1035, "symmetry": "Ag", "allowed_in": "Raman", "gruneisen_parameter": 0.28, "slope_cm-1_per_GPa": 4.3, "kinetic_energy_and_motion": "O 60%, P 40%; stretches P–O antisymmetrically"}, {"frequency_cm-1": 1083, "symmetry": "Bg", "allowed_in": "Raman", "gruneisen_parameter": 0.33, "slope_cm-1_per_GPa": 5.4, "kinetic_energy_and_motion": "O 59%, P 41%; stretches P–O antisymmetrically"}, {"frequency_cm-1": 1084, "symmetry": "Au", "allowed_in": "infrared", "gruneisen_parameter": 0.31, "slope_cm-1_per_GPa": 5.0, "kinetic_energy_and_motion": "O 60%, P 40%; stretches P–O antisymmetrically"}, {"frequency_cm-1": 1089, "symmetry": "Bu", "allowed_in": "infrared", "gruneisen_parameter": 0.29, "slope_cm-1_per_GPa": 4.7, "kinetic_energy_and_motion": "O 60%, P 40%; stretches P–O antisymmetrically"}], "bulk_modulus_GPa": 67, "percent_change_of_axes_for_1_percent_of_volume": {"a": 0.55, "b": 0.26, "c": 0.36}}, "structure": {"cell": {"a": 5.119, "b": 10.447, "c": 8.871, "beta": 124.08}, "sites": [["Ag", "4e", 0.1705, 0.1058, 0.4843], ["Zn", "4e", 0.3429, 0.6579, 0.5262], ["P", "4e", 0.3853, 0.1059, 0.2066], ["O", "4e", 0.0709, 0.1221, 0.1905], ["O", "4e", 0.3509, 0.671, 0.1155], ["O", "4e", 0.351, 0.1645, 0.0377], ["O", "4e", 0.4771, 0.5371, 0.7237]], "relaxed_in": "r²SCAN", "starting_structure": "a measured one from the Crystallography Open Database"}, "ground_state": {"method": "r²SCAN", "program": "dft", "energy_above_hull_meV_per_atom": 0, "magnetic_order": "none"}, "notes_on_the_results": {"notes": ["A separate calculation of its harmonic spectrum, by frozen waves, found no imaginary mode at its own wavevectors.", "The remaining notes are on the crystal's structure and ground state.", "An estimate puts this formula's other structure higher. It rests on a stored DFT result in the DFT code's r²SCAN+rVV10, shifted by a fit to the scale of the DFT code's r²SCAN. Only the shift depends on a structure that a learned potential relaxed."]}, "run_times": {"this_property": ["r²SCAN relaxation in a fixed cell, 9 runs (28 atoms, 108 k-points): from 26 s (2 steps) to 55 s (6 steps) on 16 vCPUs (AMD EPYC), summing to 6.0 min.", "r²SCAN DFPT Γ-point phonons with their ground state, 3 runs (28 atoms, 54 k-points): 2.0 to 2.8 min each on 16 vCPUs, summing to 7.5 min.", "Together these used 3.6 vCPU-hours."]}}